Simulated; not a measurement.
{"formula": "Sr3Ti2RuO9", "space_group": "P-3m1", "property": "quasiparticle band gap", "method": {"name": "G₀W₀ from r²SCAN+U, without phonons or spin–orbit coupling", "program": "VASP 6.6.1", "known_error": "We have no test of this start against measurement, and in our tests on 16 magnetic insulators of 3d metals, G₀W₀ from r²SCAN missed the measured gap, mostly an optical one, by 0.35 eV on average and by 1.1 at worst, and was usually too narrow, but in one more, which r²SCAN leaves nearly without a gap, it was 2.3 eV too narrow."}, "notes": ["The remaining notes are on the crystal's structure and ground state.", "Without a U, r²SCAN can turn an insulating oxide or halide with moments into a metal.", "r²SCAN can give a metal moments that are too large, or that the real one lacks, and can choose the wrong order."], "caution": "The crystal's structure or ground state is in some doubt; see the notes after the results.", "values": {"band_gap_eV": null}, "structure": {"cell": {"a": 5.531, "c": 6.78}, "sites": [["Sr", "1a", 0, 0, 0], ["Sr", "2d", "1/3", "2/3", 0.3327], ["Ti", "2d", "1/3", "2/3", 0.8341], ["Ru", "1b", 0, 0, 0.5], ["O", "3e", 0.5, 0, 0], ["O", "6i", 0.1675, 0.8325, 0.6678]], "relaxed_in": "r²SCAN", "starting_structure": "a calculated one from the Alexandria database"}, "ground_state": {"method": "r²SCAN", "program": "our DFT code", "energy_above_hull_meV_per_atom": 0, "band_gap_eV": 0.0, "magnetic_order": "ferromagnetic"}, "notes_on_the_results": {"notes": ["G₀W₀ gives no result, since VASP's run in r²SCAN+U ended with no gap, and so would screen the crystal as a metal.", "The remaining notes are on the crystal's structure and ground state.", "The Ru ions lie on a symmetry axis and, by a rough count from the net moment, may have their d level partly filled. Uniform strains that split it led to no clearly lower state, but no run started from a Jahn–Teller distortion that alternates from ion to ion. So r²SCAN could have missed a gap that needs such a distortion, or an order of the orbitals or charges.", "The ground state's Fermi level lies about 0.7 eV below a gap of about 0.8 eV, with 2 holes between them for every 15 atoms.", "The ground state leaves out spin–orbit coupling, which is strong on Ru, and can change or remove the moments, and with them the order and any gap."]}, "run_times": {"this_property": ["VASP, ground state for G₀W₀, unfinished (15 atoms, 18 k-points): 3.8 min on 16 vCPUs (AMD EPYC)."]}}